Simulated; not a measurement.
{"formula": "Am(OH)2Cl", "space_group": "P2_1/m", "property": "magnetic ground state among collinear orders", "method": {"name": "r²SCAN", "program": "dft", "known_error": "On compounds of Ce, Yb and the actinides in our tests, it told rightly whether a magnet has a net moment or is an antiferromagnet in 29 of 41, and gave moments to 30 of 43 that have no magnetic order."}, "notes": ["The moments are spins alone, and a site's is that within a sphere whose radius is about 0.4 of its atom's shortest bond.", "The values with spin–orbit coupling rest on a further run, with no atom moved and the spins started along c. All the others leave it out.", "Nearly all the compounds of Am from which the hull is built are copies of like elements' compounds, so a missing competing phase is likelier than usual.", "A partly filled 5f shell has several states in r²SCAN, and a calculation can end in one that is up to 0.1 eV per atom above the lowest, with another gap and another ranking of the magnetic orders. In our tests against measurement, r²SCAN bound trivalent americium too weakly, by about 0.8 eV for each Am atom, and tetravalent by 0.4. So it can make americium divalent where it really isn't.", "The moments on americium are the spins alone, without the orbital moment. In trivalent americium, the usual kind, the orbital moment cancels the spin, so americium may really have no moment.", "r²SCAN puts the filled 5f levels of americium too high and the empty ones too low, so the real gap may be much wider than r²SCAN's, as it was by 1.5 to 2 eV in our tests of three dioxides.", "With spin–orbit coupling a gap in r²SCAN is usually too narrow, so it needn't be nearer the real one than the gap without."], "caution": "Some of these results are doubtful; see the notes after them.", "values": {"magnetic_order": "antiferromagnetic", "kind_of_order_is_decided_in_this_method": true, "net_moment_μB_per_formula_unit": 0.0, "site_moments_μB": {"Am": [5.52, -5.52]}, "with_spin_orbit": {"sizes_of_spin_moments_μB": {"Am": 5.32}}, "without_it_on_the_same_k_points": {"sizes_of_spin_moments_μB": {"Am": 5.52}}, "list_of_orders": [{"order": "the ground state's order (spins opposed in none of the Am–Am pairs at 3.88 Å, none at 3.97 Å, all at 4.06 Å and none at 4.99 Å)", "energy_meV_per_magnetic_atom": -1.4}, {"order": "spins opposed in none of the Am–Am pairs at 3.88 Å, none at 3.97 Å, all at 4.06 Å and all at 4.99 Å", "energy_meV_per_magnetic_atom": -0.9}, {"order": "parallel spins", "energy_meV_per_magnetic_atom": 0}, {"order": "spins opposed in none of the Am–Am pairs at 3.88 Å, none at 3.97 Å, none at 4.06 Å and all at 4.99 Å", "energy_meV_per_magnetic_atom": 0.7}, {"order": "spins opposed in all of the Am–Am pairs at 3.88 Å, half at 3.97 Å, half at 4.06 Å and half at 4.99 Å", "energy_meV_per_magnetic_atom": 6.3}]}, "structure": {"cell": {"a": 6.155, "b": 3.88, "c": 6.866, "beta": 113.68}, "sites": [["Am", "2e", 0.1845, 0.25, 0.3651], ["O", "2e", 0.082, 0.25, 0.6692], ["O", "2e", 0.6055, 0.25, 0.4263], ["H", "2e", 0.2099, 0.25, 0.8091], ["H", "2e", 0.6121, 0.25, 0.2881], ["Cl", "2e", 0.7417, 0.25, 0.9384]], "relaxed_in": "r²SCAN", "starting_structure": "a guess, made by putting other elements into another crystal's structure, with its cell estimated from like compounds, by learned potentials and a fit to DFT's volumes"}, "ground_state": {"method": "r²SCAN", "program": "dft", "energy_above_hull_meV_per_atom": 0}, "notes_on_the_results": {"notes": ["By their coarse meshes of k-points, the list's energies can be several meV off.", "Spins are parallel out to 3.97 Å, and opposed in all of the Am–Am pairs at 4.06 Å and in none at 4.99 Å. The spins form alternating (102) layers, 2.4 Å apart.", "This is the lowest state found from 13 collinear starts. The list's distances and energies, per Am, are from rougher runs with fewer k-points, on the structure relaxed from parallel spins. With the full k-points, and relaxed only where that promised a gain, this state lies 1.3 meV per Am below parallel spins. Relaxing this order promised next to no gain, so its structure is the one to which the parallel start relaxed. The list leaves out further states, from +2.3 up."]}}